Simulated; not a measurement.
{"material": "P-1 HfZrO₄(110) on Fm-3m Au(100)", "what": "A dielectric film's permittivity, and the inverse capacitance of its ideal interface, calculated in r²SCAN+rVV10", "check_against_measurements": "The interface capacitance from this method failed its check against measurements, so it is only an ideal, abrupt interface's and shouldn't be taken for a real device's. On six measured capacitors it did worse than guessing, being about 60 m²/F too low for two of amorphous Al₂O₃, for which sapphire stood in, and from 7 too low to 9 too high for the others. The permittivities were far better than guessing, but also missed the bars that were set beforehand: the static one through a few crystals with soft modes, and the electronic one narrowly.", "cell": {"method": "Both lattices are from r²SCAN+rVV10 in VASP, and the electrode is strained to fit the film. This is the pair's smallest fit, whose faces needn't be those that would grow. The learned potential PET-MAD, with D3's dispersion, relaxed 32 placings and chose the endings and how the two lie. r²SCAN+rVV10 in our DFT code then relaxed the stack to 0.01 eV/Å, within any symmetry that it nearly had, and with the electrode's last 3 Å held where that potential left it. The DFT runs have no spin. It wasn't searched for unstable modes, and nothing tests whether the two would react.", "film": {"bulk_lattice_lengths_A": [5.118, 5.194, 5.295], "atoms": 144, "thickness_between_outer_atoms_A": 20.2, "plane_at_the_interface_before_relaxing": "2 Hf and 2 Zr and 6 O"}, "electrode": {"bulk_lattice_lengths_A": [4.112, 4.112, 4.112], "atoms": 45, "thickness_between_outer_atoms_A": 8.2, "plane_at_the_interface_before_relaxing": "9 Au", "strain_in_the_plane": "+3.3% and −2.5%"}, "shortest_distance_across": "2.35 Å, from the electrode's Au to the film's O"}, "warnings": ["The film is one ordered cell that stands in for an alloy, and its face is named on that cell's axes."], "definitions": "The permittivity is along the film's normal. For a film of thickness t, 1/C per area is t/(ε ε₀) plus this one interface's inverse capacitance, and a capacitor's other interface adds its own. t counts from where the film would begin if all its atoms had the density of its middle, and each Å by which that plane is moved into the film adds 11.29/ε m²/F. A negative value only means that the film acts thinner than t. The added oxide thickness is the same quantity in Å of SiO₂. The electrode's imperfect screening is included. A small part of that, the Fermi level's rise within its bands, was worked out from its levels outside the program. Here t counts from 1.41 Å above the electrode's highest atom. Our DFT code's own output counts t from the input's dielectric_boundary, midway between the two sides, and lacks that small part, so it prints another value.", "with_relaxed_ions": {"method": "r²SCAN+rVV10, on 3×3 k-points with 0.15 eV of Gaussian smearing. A charged sheet over the film draws in 3×10¹² electrons per cm², and the values come from a straight line through the potential's change in the film. The ions relax in its field, at 0 K, with the film free along its normal and in shear but clamped in its plane. Constant forces cancel those that the first relaxation left.", "program": "Our DFT code (PAW, 500 eV)", "known_error": "The permittivity was a median of 4% from measurements at room temperature, on 39 crystals, but four of the five measured above 30 came out 18 to 110% too high. The inverse capacitance failed its check, and in trials on about 40 stacks a thicker film, a tighter relaxation or an electrode's finer k-mesh moved it by up to 0.8 m²/F, but for one that then fell into another structure.", "warnings": ["Some of these results are doubtful; see the notes after them."], "errors_from_the_lines_bend_and_any_leak_alone": {"permittivity": 0.4, "inverse_capacitance_m2_per_F": 0.1}, "static_permittivity": 19.7, "inverse_interface_capacitance_m2_per_F": 1.2, "added_oxide_thickness_A": 0.4, "notes_on_the_results": {"warnings": ["The gate stack's results may be inaccurate because the permittivity varies by 1.8% near the middle of the film. Use a thicker film of one material."]}}, "with_frozen_ions": {"method": "r²SCAN+rVV10, on 3×3 k-points with 0.15 eV of Gaussian smearing. A charged sheet over the film draws in 3×10¹² electrons per cm², and the values come from a straight line through the potential's change in the film. The ions are frozen.", "program": "Our DFT code (PAW, 500 eV)", "known_error": "The permittivity was 5% too high on average, against 36 measured crystals. This inverse capacitance wasn't compared with measurements. A k-mesh twice as fine moved it by up to 0.3 m²/F on ten electrodes. VASP repeated it within 0.5 on five of the six stacks that had a value in both codes.", "errors_from_the_lines_bend_and_any_leak_alone": {"permittivity": 0.009, "inverse_capacitance_m2_per_F": 0.05}, "electronic_permittivity": 4.83, "inverse_interface_capacitance_m2_per_F": 1.3, "added_oxide_thickness_A": 0.4}, "bulk_crystal": {"method": "The dielectric response of the film's bulk crystal in r²SCAN+rVV10, along the film's normal, at 0 K and in a fixed cell", "program": "our DFT code", "known_error": "Against measurements, the electronic value was 5% too high on average (41 crystals). The static one was a median of 5% off (43), but up to 60% too high where a mode is soft, and over three times too high in rutile.", "pressure_at_this_lattice_GPa": -0.1, "static_permittivity": 20.2, "electronic_permittivity": 4.84}, "structure": {"about": "As relaxed above. The first 144 atoms are the film's.", "cell_in_the_plane_A": [[-4.474, 7.237], [-6.115, -7.237]], "symbols": "O O O Zr Hf O O Hf Zr O O O O O O Zr Hf O O Hf Zr O O O O O O Zr Hf O O Hf Zr O O O O O O Zr Hf O O Hf Zr O O O O O O Zr Hf O O Hf Zr O O O O O O Zr Hf O O Hf Zr O O O O O O Zr Hf O O Hf Zr O O O O O O Zr Hf O O Hf Zr O O O O O O Zr Hf O O Hf Zr O O O O O O Zr Hf O O Hf Zr O O O O O O Zr Hf O O Hf Zr O O O O O O Zr Hf O O Hf Zr O O O Au Au Au Au Au Au Au Au Au Au Au Au Au Au Au Au Au Au Au Au Au Au Au Au Au Au Au Au Au Au Au Au Au Au Au Au Au Au Au Au Au Au Au Au Au", "positions_A": "-2.65 0.45 36.58; -6.25 -6.70 36.53; -2.93 3.42 36.44; -6.61 -1.16 36.22; -1.41 2.16 36.07; -6.46 -3.25 36.25; -4.14 5.78 35.09; -3.97 0.34 34.97; -3.98 3.74 34.82; -7.62 -1.04 34.57; -6.07 -5.19 34.50; -2.58 1.96 34.39; -2.79 4.17 33.04; -6.27 -2.97 32.96; -9.26 -0.09 32.89; -7.46 -4.74 32.71; -7.55 -1.34 32.53; -1.33 0.46 32.31; -4.89 2.22 31.54; -4.02 4.03 31.28; -4.88 0.21 31.10; -2.26 2.83 30.94; -6.12 -1.56 30.84; -8.77 -1.51 30.81; -3.61 0.67 29.41; -0.97 0.75 29.36; -4.03 3.58 29.26; -7.49 -1.03 29.12; -2.27 2.38 28.94; -7.51 -3.03 28.63; -5.71 -1.30 27.95; -4.84 0.52 27.64; -5.73 -3.29 27.45; -8.37 -0.66 27.32; -6.96 -5.08 27.23; -3.49 2.22 27.18; -3.63 4.41 25.78; -7.10 -2.76 25.73; -4.87 0.06 25.64; -2.21 2.69 25.51; -8.39 -1.12 25.32; -2.23 0.69 25.00; -6.54 -4.81 24.34; -5.67 -2.99 24.02; -0.45 0.43 23.83; -3.08 3.06 23.69; -6.97 -1.35 23.60; -9.62 -1.28 23.55; -4.46 0.90 22.15; -1.81 0.96 22.11; -5.69 -3.45 22.02; -8.34 -0.81 21.87; -3.10 2.60 21.69; -8.35 -2.82 21.40; -6.57 -1.07 20.68; -6.50 -6.50 20.41; -6.60 -3.09 20.23; -9.23 -0.47 20.06; -1.69 2.36 19.98; -4.33 2.46 19.91; -4.51 4.65 18.55; -7.97 -2.62 18.50; -0.37 0.37 18.39; -3.09 2.90 18.18; -9.25 -0.93 18.03; -3.02 0.89 17.76; -7.45 -4.59 16.90; -6.52 -2.76 16.86; -1.31 0.55 16.65; -4.06 3.27 16.46; -7.80 -1.15 16.50; -4.41 6.20 16.35; -7.94 0.45 36.58; -5.43 0.53 36.53; -3.75 -3.82 36.44; -1.32 -1.16 36.22; -6.70 2.16 36.07; -5.64 3.99 36.25; -4.96 -1.45 35.09; -9.27 0.34 34.97; -4.80 -3.50 34.82; -2.33 -1.04 34.57; -5.25 2.05 34.50; -7.87 1.96 34.39; -3.61 -3.06 33.04; -5.45 4.26 32.96; -3.96 -0.09 32.89; -6.64 2.49 32.71; -2.26 -1.34 32.53; -6.62 0.46 32.31; -5.72 -5.02 31.54; -4.84 -3.21 31.28; -10.18 0.21 31.10; -7.55 2.83 30.94; -5.30 5.68 30.84; -3.48 -1.51 30.81; -8.91 0.67 29.41; -6.27 0.75 29.36; -4.85 -3.66 29.26; -2.19 -1.03 29.12; -7.56 2.38 28.94; -6.69 4.20 28.63; -4.89 5.94 27.95; -5.66 -6.72 27.64; -4.91 3.94 27.45; -3.07 -0.66 27.32; -6.14 2.16 27.23; -4.31 -5.01 27.18; -4.45 -2.83 25.78; -6.28 4.47 25.73; -10.16 0.06 25.64; -7.50 2.69 25.51; -3.10 -1.12 25.32; -7.52 0.69 25.00; -5.72 2.43 24.34; -4.85 4.25 24.01; -5.74 0.43 23.83; -3.90 -4.17 23.69; -1.67 -1.35 23.60; -4.32 -1.28 23.55; -9.75 0.90 22.15; -7.11 0.96 22.11; -4.87 3.78 22.02; -3.05 -0.82 21.87; -3.93 -4.63 21.69; -3.06 -2.82 21.39; -1.28 -1.07 20.68; -5.68 0.74 20.41; -5.77 4.15 20.23; -3.93 -0.47 20.06; -6.98 2.37 19.98; -5.15 -4.78 19.92; -5.34 -2.58 18.56; -2.67 -2.60 18.50; -5.64 0.39 18.39; -3.92 -4.31 18.19; -3.95 -0.92 18.02; -8.35 0.91 17.78; -6.66 2.66 16.91; -5.69 4.46 16.85; -6.64 0.57 16.69; -4.82 -3.85 16.44; -2.49 -1.16 16.46; -5.26 -1.03 16.37; -6.66 -5.28 6.00; -1.07 -0.06 8.02; -6.68 -5.29 10.05; -1.06 -0.10 12.06; -6.71 -5.34 14.07; -3.08 0.34 6.00; -3.61 -1.67 8.02; -3.07 0.35 10.04; -3.65 -1.69 12.02; -3.05 0.36 14.01; -5.62 -1.26 6.00; -6.14 -3.28 8.02; -5.63 -1.25 10.03; -6.10 -3.28 12.07; -5.57 -1.27 14.03; -9.65 -0.46 6.00; -4.06 4.77 8.02; -9.65 -0.47 10.05; -4.05 4.76 12.14; -9.57 -0.42 14.11; -6.07 5.17 6.00; -6.59 3.16 8.02; -6.06 5.17 10.04; -6.61 3.15 12.04; -6.18 5.06 13.99; -4.13 -3.68 6.00; -9.13 1.55 8.02; -4.14 -3.69 10.03; -9.15 1.54 12.06; -4.17 -3.78 14.18; -8.16 -2.87 6.00; -2.56 2.35 8.02; -8.16 -2.88 10.05; -2.58 2.38 12.06; -8.07 -2.88 14.06; -4.58 2.76 6.00; -5.10 0.75 8.02; -4.58 2.77 10.04; -5.06 0.78 12.04; -4.59 2.71 14.20; -7.11 1.15 6.00; -7.64 -0.86 8.02; -7.11 1.14 10.05; -7.64 -0.89 12.05; -7.08 1.15 13.97"}, "run_times": ["structure search with the learned potential PET-MAD and D3 (189 atoms): 212 s on 16 vCPUs (Intel Xeon).", "r²SCAN+rVV10 relaxation of the stack in our DFT code (189 atoms): 544 s on 32 vCPUs (AMD EPYC).", "r²SCAN+rVV10 gating of the stack with frozen ions in our DFT code (189 atoms): 704 s on 32 vCPUs (AMD EPYC).", "r²SCAN+rVV10 gating of the stack with relaxed ions in our DFT code (189 atoms): 4,248 s on 60 vCPUs (Intel Xeon).", "r²SCAN+rVV10 dielectric response of the bulk crystal in our DFT code (12 atoms): 99 s on 16 vCPUs (AMD EPYC)."]}